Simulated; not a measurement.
{"formula": "YCu5S4", "space_group": "Immm", "property": "effective masses", "method": {"name": "r²SCAN without spin–orbit coupling or phonons, as the bare bands' conductivity masses, averaged over each edge's carriers at 300 K", "program": "The DFT code and BoltzTraP2 26.3.1"}, "notes": ["A carrier's mass is the harmonic mean over directions.", "The distance to the next band is the least at one k-point, among the states within 0.1 eV of the edge.", "The remaining notes are on the crystal's structure and ground state.", "r²SCAN puts Cu's and Ag's filled d levels too high, so such a compound's gap is typically 0.6 to 1.1 eV too narrow, and can close."], "caution": "Some of these results are doubtful; see the notes after them.", "values": {"electron_mass_mₑ": 0.14, "electron_masses_by_direction_mₑ": {"along a": 0.092, "along b": 0.14, "along c": 0.24}, "electron_density_of_states_mass_mₑ": 0.13, "effective_density_of_conduction_states_at_300_K_per_cm3": 1.2e+18, "conduction_bottom_at": "Γ", "distance_to_the_next_conduction_band_eV": 0.82, "hole_mass_mₑ": 0.54, "hole_masses_by_direction_mₑ": {"along a": 0.26, "along b": 0.73, "along c": 2.7}, "hole_density_of_states_mass_mₑ": 1.7, "effective_density_of_valence_states_at_300_K_per_cm3": 5.4e+19, "valence_top_at": "Γ", "distance_to_the_next_valence_band_eV": 0.09}, "structure": {"cell": {"a": 3.81, "b": 6.932, "c": 12.438}, "sites": [["Y", "2a", 0, 0, 0], ["Cu", "2d", 0.5, 0, 0.5], ["Cu", "8l", 0, 0.2966, 0.3182], ["S", "4h", 0, 0.222, 0.5], ["S", "4i", 0, 0, 0.2241]], "relaxed_in": "r²SCAN", "starting_structure": "a calculated one from the Alexandria database"}, "ground_state": {"method": "r²SCAN", "program": "dft", "energy_above_hull_meV_per_atom": 95, "magnetic_order": "none"}, "notes_on_the_results": {"notes": ["The gap of these bands, 0.48 eV, is well under HSE06's with spin–orbit coupling, 1.34, so a light band's mass is probably too light."], "on_the_method": {"known_error": "These bands' gap is far from HSE06's, which our tests don't cover, and a light band's mass can then be off by a factor of two or more."}}, "run_times": {"this_property": ["r²SCAN single point with band energies (10 atoms, 135 k-points, bands at 64 k-points): 21 s on 4 vCPUs (Intel Xeon).", "r²SCAN single point with band energies, 5 runs (10 atoms, 135 k-points): from 9 s (bands at 249 k-points) to 22 s (bands at 229 k-points) on 16 vCPUs (Intel Xeon), summing to 71 s.", "BoltzTraP2, band interpolation and Boltzmann transport (10 atoms, 4 bands, 709 irreducible k-points): 29 s on 4 vCPUs (Intel Xeon).", "Together these used 22 vCPU-minutes."]}}